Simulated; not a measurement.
{"formula": "La2MgMnO6", "space_group": "R-3", "property": "Bader charges", "method": {"name": "r²SCAN+U (U = 1.7 eV on Mn), with Bader's analysis of the density", "program": "our DFT code", "known_error": "In our tests on over 100 crystals, our DFT code's and VASP's mean charges of an element differed by 0.01 e in the median, and by about 0.3 e at most, in perchlorates, where our DFT code's match a calculation with all the electrons."}, "notes": ["A Bader charge is not an oxidation state: in a salt it's usually smaller, and in an alloy it also counts how the atoms share the space.", "Our own script averages the atoms' charges, and gives any maximum of the density on a bond between two like atoms of a non-metal or metalloid to those atoms.", "The remaining notes are on the crystal's structure and ground state.", "In our tests on oxides, the gap in r²SCAN with a U missed measured ones by 0.5 eV on average, and was about as often too wide as too narrow.", "r²SCAN+U can choose the wrong magnetic order, or give one to a crystal that really has none."], "values": {"mean_charges_e": {"La": 2.15, "Mg": 1.75, "Mn": 2.0, "O": -1.34}, "mean_basin_volumes_Å3": {"La": 17.3, "Mg": 4.3, "Mn": 6.4, "O": 11.9}}, "structure": {"cell": {"a": 5.517, "c": 13.282}, "sites": [["La", "6c", 0, 0, 0.2505], ["Mg", "3a", 0, 0, 0], ["Mn", "3b", 0, 0, 0.5], ["O", "18f", 0.0138, 0.4483, 0.2479]], "relaxed_in": "r²SCAN+U (U = 1.7 eV on Mn)", "starting_structure": "a calculated one from the Materials Project"}, "ground_state": {"method": "r²SCAN+U", "program": "our DFT code", "energy_above_hull_meV_per_atom": 0, "magnetic_order": "antiferromagnetic"}, "run_times": {"this_property": ["Our DFT code, r²SCAN+U single point with Bader charges (20 atoms, 200 k-points, spin-polarised): 49 s on 16 vCPUs (AMD EPYC)."]}}